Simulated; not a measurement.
{"material": "IrGe on 6H-SiC(0001)", "family": "contacts to silicon carbide", "design": {"semiconductor": "6H-SiC", "face": "(0001)", "contact": "IrGe"}, "name": "IrGe on 6H-SiC(0001)", "semiconductor": "6H-SiC", "semiconductor_face": "(0001)", "contact": "IrGe", "contact_structure": "MnP type", "contact_space_group": "Pnma", "spin": "none, so any magnetic order is left out", "terminating_element": null, "segregated_element": null, "method": "Periodic cells of alternating semiconductor and contact, each with two interfaces and its own orientation of the contact, which takes the strain. The learned potential PET-MAD chose each cell's endings and arrangement. Our DFT code then relaxed all but the semiconductor's middle in r²SCAN (PAW, 480 eV). A barrier joins r²SCAN's Fermi level to the bulk's HSE06 band edges through the electrostatic potential in that middle, with spin–orbit coupling in the valence edge. It is the named face's, and the interface energy is the mean of that face's and the opposite one's. The interface energy is against the bulk semiconductor and the strained contact, whose strain energy is the learned potential's, at the chemical potentials given, which are in the middle of any range that is left free, and against the pure element for any added atoms. That with no reservoir has each cell at the potentials that favour it least, of those that the two crystals allow. A relaxation has settled once its forces are under 0.12 eV/Å and the next step promises under 0.03 eV, or once they are under 0.35 eV/Å and two steps have gained under 0.03 eV.", "check_against_measurements": {"summary": "This method failed its comparison with measurements on such contacts. Against 8 published barriers of cleanly laid or reacted contacts on bare 6H-SiC, it was 0.39 eV off (root mean square), and 0.18 eV too high on average. Seven more, on oxygen-covered 3C-SiC, were 0.71 eV too low. Over all 15, the difference between two contacts was 0.51 eV off, which is worse than the 0.41 eV of predicting none, and had the right sign in only 12 of 23 pairs that differ by 0.2 eV or more. Most compounds, and interface energies, are unchecked. The calculated gaps are 0.11 to 0.14 eV under the measured ones in Hara's thesis (Kyoto University). So these values are this method's, and aren't known to be a real contact's.", "properties": {}}, "notes": ["on this polar face the barrier is rough, as the potential's slope in the semiconductor's middle is followed in a straight line to the face", "every interface is clean and at 0 K; the search lets the outer 3 to 4 Å of each crystal mix, which for a reactive metal can take up most or all of the contact, as that may be only 11 Å thick", "the search is short and can miss the lowest arrangement, and the barriers have no image lowering or band bending", "the k-mesh is shifted to leave out the zone's centre, so states at a band's very edge aren't sampled; a negative barrier means that the Fermi level lies in the band, and its size is rough", "VASP supplied the band edges' small steps from the k-mesh to the true extrema, and the spin–orbit shift", "the search could add or remove outer atoms, so the element that meets the contact needn't be the one that usually ends this face"], "electron_barrier_eV": 1.45, "hole_barrier_eV": 1.46, "hse06_band_gap_eV": 2.91, "interface_energy_J_per_m2": 1.21, "interface_energy_with_no_reservoir_J_per_m2": 1.55, "values_are": "means over the cells", "cells_without_a_result": 0, "barrier_standard_error_eV": 0.19, "barrier_standard_error_is": "from the 0.27 eV by which such a contact's cells usually scatter", "chemical_potentials_against_the_elements_eV": {"Si": -0.36, "C": -0.36, "Ir": -0.33, "Ge": -0.33}, "cells": [{"contact_face": "(100)", "contact_strains_percent": [-0.7, -2.1], "area_angstrom2": 65.6, "formula": "C72Ge36Ir36Si78", "electron_barrier_eV": 1.37, "hole_barrier_eV": 1.54, "interface_energy_J_per_m2": 1.22, "rough_electron_barrier_at_the_opposite_face_eV": 1.63, "k_mesh": [4, 4, 1], "largest_force_eV_per_angstrom": 0.1, "relaxation_settled": true, "thickest_mixed_layer_angstrom": 0.0, "contact_atoms": 72, "contact_atoms_over_3.6_angstrom_from_the_semiconductors": 54, "structure_from_the_learned_potential": {"lattice_angstrom": [[6.153, 0.0, 0.0], [0.0, 10.658, 0.0], [-0.005, -1.782, 41.87]], "species": ["Ir", "Ir", "Ir", "Ir", "Ir", "Ir", "Ge", "Ge", "Ge", "Ge", "Ge", "Ge", "Ir", "Ir", "Ir", "Ir", "Ir", "Ir", "Si", "Si", "Si", "Si", "Si", "Si", "C", "C", "C", "C", "C", "C", "C", "C", "Si", "Si", "Si", "Si", "Si", "Si", "Si", "Si", "C", "C", "C", "C", "C", "C", "C", "C", "Si", "Si", "Si", "Si", "Si", "Si", "Si", "Si", "C", "C", "C", "C", "C", "C", "C", "C", "Si", "Si", "Si", "Si", "Si", "Si", "Si", "Si", "C", "C", "C", "C", "C", "C", "C", "C", "Si", "Si", "Si", "Si", "Si", "Si", "Si", "Si", "C", "C", "C", "C", "C", "C", "C", "C", "Si", "Si", "Si", "Si", "Si", "Si", "Si", "Si", "C", "C", "C", "C", "C", "C", "C", "C", "Si", "Si", "Si", "Si", "Si", "Si", "Si", "Si", "C", "C", "C", "C", "C", "C", "C", "C", "Si", "Si", "Si", "Si", "Si", "Si", "Si", "Si", "C", "C", "C", "C", "C", "C", "C", "C", "Si", "Si", "Si", "Si", "Si", "Si", "Si", "Si", "C", "C", "C", "C", "C", "C", "C", "C", "Si", "Si", "Si", "Si", "Si", "Si", "Si", "Si", "Ge", "Ge", "Ge", "Ge", "Ge", "Ge", "Ir", "Ir", "Ir", "Ir", "Ir", "Ir", "Ge", "Ge", "Ge", "Ge", "Ge", "Ge", "Ir", "Ir", "Ir", "Ir", "Ir", "Ir", "Ge", "Ge", "Ge", "Ge", "Ge", "Ge", "Ir", "Ir", "Ir", "Ir", "Ir", "Ir", "Ge", "Ge", "Ge", "Ge", "Ge", "Ge", "Ir", "Ir", "Ir", "Ir", "Ir", "Ir", "Ge", "Ge", "Ge", "Ge", "Ge", "Ge"], "cartesian_positions_angstrom": [[4.368, 7.977, -16.44], [4.365, 4.481, -16.437], [1.879, 9.78, -16.392], [1.876, 2.674, -16.387], [1.875, 6.234, -16.362], [4.345, 0.899, -16.356], [5.691, 2.663, -15.442], [5.689, 9.789, -15.441], [5.74, 6.228, -15.305], [2.575, 4.569, -14.676], [2.593, 7.892, -14.677], [2.714, 0.896, -14.575], [4.796, 4.336, -13.644], [4.811, 8.117, -13.631], [1.264, 9.71, -13.61], [1.271, 2.739, -13.604], [4.62, 0.908, -12.608], [0.949, 6.206, -12.605], [3.359, 9.491, -12.333], [3.355, 2.988, -12.323], [4.755, 6.222, -12.273], [0.912, 0.886, -12.189], [0.228, 3.995, -12.029], [0.272, 8.423, -12.027], [3.106, 8.959, -10.463], [1.523, 6.208, -10.456], [3.108, 3.49, -10.445], [4.623, 0.884, -10.41], [1.47, 0.886, -10.383], [4.587, 6.211, -10.389], [0.022, 3.594, -10.276], [0.034, 8.824, -10.271], [3.046, 7.142, -9.884], [3.066, 1.735, -9.795], [4.642, 9.782, -9.764], [1.607, 4.456, -9.765], [4.591, 4.435, -9.753], [1.561, 9.777, -9.746], [6.116, 1.792, -9.733], [0.005, 7.038, -9.704], [3.063, 7.123, -7.934], [3.066, 1.764, -7.886], [1.566, 4.444, -7.87], [4.623, 9.771, -7.869], [4.604, 4.441, -7.866], [1.549, 9.773, -7.862], [6.142, 1.782, -7.85], [6.147, 7.081, -7.837], [4.604, 7.989, -7.252], [3.081, 5.353, -7.245], [1.538, 7.99, -7.244], [1.541, 2.664, -7.24], [4.597, 2.663, -7.235], [3.084, -0.002, -7.232], [0.003, 0.001, -7.232], [0.005, 5.31, -7.231], [0.001, -0.001, -5.341], [3.078, -0.0, -5.341], [1.538, 2.665, -5.346], [0.001, 5.32, -5.341], [4.608, 2.665, -5.343], [3.078, 5.338, -5.348], [1.538, 7.993, -5.348], [4.609, 7.992, -5.352], [4.615, 9.768, -4.72], [1.539, 9.768, -4.719], [6.151, 1.777, -4.721], [4.613, 4.441, -4.72], [3.075, 1.775, -4.717], [1.542, 4.441, -4.72], [6.152, 7.103, -4.726], [3.075, 7.108, -4.718], [4.615, 9.77, -2.831], [1.538, 9.77, -2.831], [6.153, 1.776, -2.831], [4.615, 4.441, -2.831], [3.077, 1.776, -2.831], [1.538, 4.441, -2.831], [6.153, 7.105, -2.831], [3.077, 7.105, -2.831], [3.077, 8.882, -2.204], [6.153, 8.882, -2.204], [4.615, 0.888, -2.204], [3.077, 3.553, -2.204], [1.538, 0.888, -2.204], [6.153, 3.553, -2.204], [4.615, 6.217, -2.204], [1.538, 6.217, -2.204], [3.077, 8.882, -0.317], [6.153, 8.882, -0.317], [4.615, 0.888, -0.317], [3.077, 3.553, -0.317], [1.538, 0.888, -0.317], [6.153, 3.553, -0.317], [4.615, 6.217, -0.317], [1.538, 6.217, -0.317], [0.0, 0.0, 0.314], [3.077, 0.0, 0.314], [1.538, 2.664, 0.314], [0.0, 5.329, 0.314], [4.615, 2.664, 0.314], [3.077, 5.329, 0.314], [1.538, 7.993, 0.314], [4.615, 7.993, 0.314], [0.0, 0.0, 2.206], [3.077, 0.0, 2.206], [1.538, 2.664, 2.206], [0.0, 5.329, 2.206], [4.615, 2.664, 2.206], [3.077, 5.329, 2.206], [1.538, 7.993, 2.206], [4.615, 7.993, 2.206], [3.077, 8.882, 2.831], [6.153, 8.882, 2.831], [4.615, 0.888, 2.831], [3.077, 3.553, 2.831], [1.538, 0.888, 2.831], [6.153, 3.553, 2.831], [4.615, 6.217, 2.831], [1.538, 6.217, 2.831], [3.074, 8.884, 4.722], [6.151, 8.88, 4.72], [4.616, 0.89, 4.722], [3.078, 3.552, 4.725], [1.539, 0.89, 4.721], [6.153, 3.556, 4.722], [4.614, 6.217, 4.721], [1.541, 6.218, 4.722], [4.614, 9.771, 5.343], [1.532, 9.772, 5.344], [6.156, 1.779, 5.346], [4.615, 4.443, 5.35], [3.076, 1.776, 5.351], [1.539, 4.442, 5.345], [6.154, 7.101, 5.344], [3.079, 7.108, 5.35], [4.615, 9.771, 7.23], [1.539, 4.443, 7.234], [0.003, 7.094, 7.236], [1.519, 9.774, 7.234], [0.007, 1.785, 7.238], [4.616, 4.445, 7.248], [3.083, 7.113, 7.246], [3.077, 1.772, 7.249], [4.624, 2.665, 7.855], [1.529, 7.997, 7.847], [3.07, 10.636, 7.857], [4.636, 8.004, 7.868], [3.067, 5.329, 7.866], [0.012, 5.322, 7.886], [1.541, 2.679, 7.875], [6.134, 0.013, 7.877], [4.628, 2.665, 9.758], [1.524, 7.997, 9.738], [3.055, 10.609, 9.746], [4.664, 8.011, 9.764], [3.058, 5.339, 9.767], [6.104, 0.031, 9.776], [0.019, 5.303, 9.799], [1.554, 2.691, 9.777], [3.093, 7.135, 10.282], [3.079, 1.745, 10.283], [4.604, 4.447, 10.351], [1.481, 9.774, 10.376], [0.024, 7.079, 10.425], [0.024, 1.803, 10.428], [4.596, 9.773, 10.53], [1.557, 4.441, 10.575], [3.318, 7.643, 12.533], [3.344, 1.257, 12.534], [4.1, 4.434, 12.678], [0.782, 9.749, 12.695], [0.388, 6.569, 12.846], [0.373, 2.32, 12.845], [4.463, 9.774, 12.887], [1.673, 4.439, 12.936], [1.776, 0.69, 14.262], [4.38, 6.335, 14.238], [1.772, 8.174, 14.286], [4.382, 2.56, 14.256], [5.661, 4.446, 15.265], [5.681, 0.773, 15.333], [5.678, 8.108, 15.345], [2.558, 6.243, 15.948], [2.716, 9.772, 16.021], [2.556, 2.638, 15.948], [1.288, 8.024, 17.099], [1.285, 0.861, 17.087], [1.257, 4.442, 16.913], [4.932, 6.241, 17.028], [4.963, 9.778, 17.022], [4.933, 2.646, 17.031], [3.591, 7.991, 18.114], [3.588, 0.899, 18.112], [3.58, 4.442, 18.029], [0.514, 6.215, 18.782], [0.532, 9.772, 18.856], [0.513, 2.671, 18.782], [1.853, 7.975, 19.877], [1.851, 0.912, 19.872], [1.859, 4.443, 19.803], [4.365, 6.203, 19.829], [4.368, 9.774, 19.858], [4.365, 2.687, 19.832], [5.692, 7.981, 20.903], [5.692, 0.907, 20.903], [5.714, 4.443, 20.889], [2.629, 6.214, 21.599], [2.621, 9.774, 21.61], [2.63, 2.674, 21.6], [1.289, 7.993, 22.666], [1.289, 0.898, 22.667], [1.294, 4.444, 22.656], [4.937, 6.218, 22.637], [4.932, 9.777, 22.678], [4.938, 2.674, 22.641], [3.592, 7.986, 23.693], [3.591, 0.906, 23.698], [3.599, 4.445, 23.688], [0.521, 6.23, 24.405], [0.534, 9.774, 24.417], [0.522, 2.665, 24.41]]}, "structure_relaxed_in_r2scan": {"lattice_angstrom": [[6.153, 0.0, 0.0], [0.0, 10.658, 0.0], [-0.015, -1.771, 41.835]], "species": ["Ir", "Ir", "Ir", "Ir", "Ir", "Ir", "Ge", "Ge", "Ge", "Ge", "Ge", "Ge", "Ir", "Ir", "Ir", "Ir", "Ir", "Ir", "Si", "Si", "Si", "Si", "Si", "Si", "C", "C", "C", "C", "C", "C", "C", "C", "Si", "Si", "Si", "Si", "Si", "Si", "Si", "Si", "C", "C", "C", "C", "C", "C", "C", "C", "Si", "Si", "Si", "Si", "Si", "Si", "Si", "Si", "C", "C", "C", "C", "C", "C", "C", "C", "Si", "Si", "Si", "Si", "Si", "Si", "Si", "Si", "C", "C", "C", "C", "C", "C", "C", "C", "Si", "Si", "Si", "Si", "Si", "Si", "Si", "Si", "C", "C", "C", "C", "C", "C", "C", "C", "Si", "Si", "Si", "Si", "Si", "Si", "Si", "Si", "C", "C", "C", "C", "C", "C", "C", "C", "Si", "Si", "Si", "Si", "Si", "Si", "Si", "Si", "C", "C", "C", "C", "C", "C", "C", "C", "Si", "Si", "Si", "Si", "Si", "Si", "Si", "Si", "C", "C", "C", "C", "C", "C", "C", "C", "Si", "Si", "Si", "Si", "Si", "Si", "Si", "Si", "C", "C", "C", "C", "C", "C", "C", "C", "Si", "Si", "Si", "Si", "Si", "Si", "Si", "Si", "Ge", "Ge", "Ge", "Ge", "Ge", "Ge", "Ir", "Ir", "Ir", "Ir", "Ir", "Ir", "Ge", "Ge", "Ge", "Ge", "Ge", "Ge", "Ir", "Ir", "Ir", "Ir", "Ir", "Ir", "Ge", "Ge", "Ge", "Ge", "Ge", "Ge", "Ir", "Ir", "Ir", "Ir", "Ir", "Ir", "Ge", "Ge", "Ge", "Ge", "Ge", "Ge", "Ir", "Ir", "Ir", "Ir", "Ir", "Ir", "Ge", "Ge", "Ge", "Ge", "Ge", "Ge"], "cartesian_positions_angstrom": [[4.313, 8.002, -16.437], [4.312, 4.445, -16.437], [1.888, 9.757, -16.381], [1.89, 2.681, -16.381], [1.831, 6.227, -16.26], [4.376, 0.896, -16.393], [5.712, 2.654, -15.431], [5.708, 9.792, -15.431], [5.635, 6.226, -15.326], [2.552, 4.545, -14.638], [2.562, 7.897, -14.632], [2.745, 0.888, -14.67], [4.774, 4.303, -13.659], [4.779, 8.156, -13.649], [1.317, 9.797, -13.606], [1.326, 2.635, -13.604], [4.613, 0.9, -12.546], [1.085, 6.195, -12.555], [3.348, 9.48, -12.292], [3.356, 2.994, -12.287], [4.85, 6.224, -12.301], [0.874, 0.88, -12.128], [0.24, 3.95, -12.073], [0.271, 8.451, -12.069], [3.109, 8.95, -10.453], [1.524, 6.204, -10.44], [3.108, 3.494, -10.438], [4.609, 0.888, -10.388], [1.462, 0.887, -10.358], [4.606, 6.215, -10.418], [0.026, 3.585, -10.301], [0.034, 8.832, -10.297], [3.064, 7.134, -9.881], [3.058, 1.742, -9.776], [4.642, 9.781, -9.76], [1.6, 4.449, -9.769], [4.602, 4.442, -9.766], [1.557, 9.773, -9.738], [6.112, 1.798, -9.718], [0.008, 7.053, -9.716], [3.073, 7.118, -7.933], [3.067, 1.766, -7.875], [1.566, 4.439, -7.874], [4.626, 9.775, -7.868], [4.61, 4.445, -7.874], [1.549, 9.77, -7.858], [6.138, 1.787, -7.845], [6.15, 7.088, -7.847], [4.608, 7.994, -7.252], [3.083, 5.348, -7.252], [1.544, 7.989, -7.249], [1.541, 2.665, -7.237], [4.598, 2.67, -7.235], [3.084, -0.0, -7.233], [0.005, 0.004, -7.232], [0.01, 5.317, -7.24], [0.004, 0.003, -5.341], [3.081, 0.004, -5.341], [1.54, 2.669, -5.343], [0.004, 5.325, -5.348], [4.61, 2.672, -5.344], [3.081, 5.339, -5.353], [1.542, 7.994, -5.351], [4.612, 7.996, -5.351], [4.618, 9.771, -4.719], [1.542, 9.77, -4.72], [6.152, 1.78, -4.72], [4.616, 4.446, -4.72], [3.077, 1.779, -4.717], [1.542, 4.445, -4.721], [6.153, 7.105, -4.726], [3.078, 7.108, -4.719], [4.615, 9.77, -2.831], [1.538, 9.77, -2.831], [6.153, 1.776, -2.831], [4.615, 4.441, -2.831], [3.077, 1.776, -2.831], [1.538, 4.441, -2.831], [6.153, 7.105, -2.831], [3.077, 7.105, -2.831], [3.077, 8.882, -2.204], [6.153, 8.882, -2.204], [4.615, 0.888, -2.204], [3.077, 3.553, -2.204], [1.538, 0.888, -2.204], [6.153, 3.553, -2.204], [4.615, 6.217, -2.204], [1.538, 6.217, -2.204], [3.077, 8.882, -0.317], [6.153, 8.882, -0.317], [4.615, 0.888, -0.317], [3.077, 3.553, -0.317], [1.538, 0.888, -0.317], [6.153, 3.553, -0.317], [4.615, 6.217, -0.317], [1.538, 6.217, -0.317], [0.0, 0.0, 0.314], [3.077, 0.0, 0.314], [1.538, 2.664, 0.314], [0.0, 5.329, 0.314], [4.615, 2.664, 0.314], [3.077, 5.329, 0.314], [1.538, 7.993, 0.314], [4.615, 7.993, 0.314], [0.0, 0.0, 2.206], [3.077, 0.0, 2.206], [1.538, 2.664, 2.206], [0.0, 5.329, 2.206], [4.615, 2.664, 2.206], [3.077, 5.329, 2.206], [1.538, 7.993, 2.206], [4.615, 7.993, 2.206], [3.077, 8.882, 2.831], [6.153, 8.882, 2.831], [4.615, 0.888, 2.831], [3.077, 3.553, 2.831], [1.538, 0.888, 2.831], [6.153, 3.553, 2.831], [4.615, 6.217, 2.831], [1.538, 6.217, 2.831], [3.076, 8.885, 4.722], [6.156, 8.879, 4.72], [4.62, 0.888, 4.722], [3.08, 3.551, 4.722], [1.542, 0.889, 4.718], [6.155, 3.552, 4.72], [4.616, 6.218, 4.719], [1.544, 6.22, 4.721], [4.619, 9.77, 5.344], [1.536, 9.774, 5.348], [6.16, 1.777, 5.345], [4.617, 4.444, 5.345], [3.08, 1.774, 5.348], [1.541, 4.442, 5.339], [6.156, 7.102, 5.345], [3.082, 7.111, 5.348], [4.622, 9.771, 7.23], [1.542, 4.442, 7.224], [0.006, 7.095, 7.234], [1.525, 9.775, 7.239], [0.014, 1.783, 7.236], [4.615, 4.448, 7.238], [3.086, 7.115, 7.242], [3.08, 1.768, 7.242], [4.625, 2.665, 7.845], [1.534, 7.999, 7.854], [3.078, 10.635, 7.868], [4.64, 8.006, 7.871], [3.064, 5.336, 7.862], [0.013, 5.319, 7.875], [1.551, 2.678, 7.875], [6.14, 0.014, 7.885], [4.628, 2.672, 9.733], [1.529, 8.0, 9.746], [3.069, 10.611, 9.764], [4.662, 8.018, 9.769], [3.052, 5.349, 9.759], [6.118, 0.034, 9.792], [0.019, 5.306, 9.78], [1.568, 2.688, 9.781], [3.098, 7.141, 10.303], [3.101, 1.744, 10.309], [4.599, 4.449, 10.316], [1.489, 9.774, 10.386], [0.024, 7.076, 10.402], [0.02, 1.819, 10.404], [4.614, 9.774, 10.544], [1.551, 4.444, 10.555], [3.35, 7.656, 12.569], [3.404, 1.233, 12.575], [4.014, 4.435, 12.6], [0.867, 9.758, 12.732], [0.335, 6.531, 12.782], [0.302, 2.379, 12.782], [4.567, 9.757, 12.97], [1.616, 4.444, 12.963], [1.719, 0.877, 14.235], [4.377, 6.219, 14.23], [1.724, 8.024, 14.268], [4.367, 2.688, 14.257], [5.744, 4.45, 15.275], [5.626, 0.819, 15.254], [5.623, 8.085, 15.262], [2.56, 6.243, 15.968], [2.622, 9.79, 15.888], [2.55, 2.654, 15.975], [1.226, 8.066, 17.044], [1.218, 0.837, 17.037], [1.263, 4.454, 16.959], [4.926, 6.238, 16.989], [4.897, 9.785, 16.882], [4.92, 2.663, 16.998], [3.549, 8.006, 18.05], [3.542, 0.899, 18.052], [3.576, 4.452, 18.044], [0.503, 6.246, 18.764], [0.46, 9.778, 18.77], [0.5, 2.659, 18.765], [1.843, 8.026, 19.853], [1.838, 0.876, 19.85], [1.845, 4.452, 19.817], [4.33, 6.222, 19.779], [4.328, 9.782, 19.766], [4.326, 2.68, 19.784], [5.677, 7.998, 20.874], [5.677, 0.906, 20.876], [5.696, 4.45, 20.856], [2.609, 6.222, 21.566], [2.63, 9.78, 21.578], [2.607, 2.68, 21.57], [1.261, 8.006, 22.646], [1.261, 0.894, 22.647], [1.254, 4.452, 22.669], [4.92, 6.193, 22.585], [4.941, 9.779, 22.609], [4.921, 2.71, 22.589], [3.582, 7.992, 23.643], [3.584, 0.909, 23.642], [3.539, 4.452, 23.704], [0.479, 6.231, 24.375], [0.539, 9.777, 24.373], [0.484, 2.672, 24.378]]}}, {"contact_face": "(010)", "contact_strains_percent": [-2.1, -4.3], "area_angstrom2": 32.8, "formula": "C32Ge16Ir17Si36", "electron_barrier_eV": 1.52, "hole_barrier_eV": 1.39, "interface_energy_J_per_m2": 1.2, "rough_electron_barrier_at_the_opposite_face_eV": 0.98, "k_mesh": [6, 4, 1], "largest_force_eV_per_angstrom": 0.07, "relaxation_settled": true, "thickest_mixed_layer_angstrom": 0.0, "contact_atoms": 33, "contact_atoms_over_3.6_angstrom_from_the_semiconductors": 24, "structure_from_the_learned_potential": {"lattice_angstrom": [[0.0, 5.329, 0.0], [-6.153, 0.0, 0.0], [0.166, -1.276, 37.747]], "species": ["Ge", "Ge", "Ir", "Ir", "Ge", "Ge", "Ir", "Ir", "Ir", "Si", "Si", "Si", "Si", "C", "C", "C", "C", "Si", "Si", "Si", "Si", "C", "C", "C", "C", "Si", "Si", "Si", "Si", "C", "C", "C", "C", "Si", "Si", "Si", "Si", "C", "C", "C", "C", "Si", "Si", "Si", "Si", "C", "C", "C", "C", "Si", "Si", "Si", "Si", "C", "C", "C", "C", "Si", "Si", "Si", "Si", "C", "C", "C", "C", "Si", "Si", "Si", "Si", "C", "C", "C", "C", "Si", "Si", "Si", "Si", "Ge", "Ge", "Ir", "Ir", "Ir", "Ir", "Ge", "Ge", "Ir", "Ir", "Ge", "Ge", "Ge", "Ir", "Ge", "Ir", "Ir", "Ir", "Ge", "Ge", "Ge", "Ir", "Ge", "Ir"], "cartesian_positions_angstrom": [[-4.29, 1.14, -14.028], [-0.254, 3.449, -13.916], [-2.335, 4.917, -13.902], [-2.17, 2.182, -13.19], [-0.312, 0.645, -12.619], [-3.679, 3.81, -12.177], [-6.054, 3.822, -11.317], [-4.552, 1.53, -11.173], [-2.209, 0.262, -11.012], [-0.336, 1.808, -9.881], [-4.495, 4.844, -9.883], [-2.903, 2.017, -9.608], [-1.626, 3.98, -9.585], [-4.58, 4.484, -7.98], [-0.054, 1.776, -7.936], [-3.079, 1.768, -7.782], [-1.515, 4.397, -7.782], [-4.645, 2.679, -7.311], [-6.14, 0.008, -7.275], [-3.062, 5.32, -7.219], [-1.539, 2.639, -7.149], [-3.079, 5.322, -5.337], [-4.632, 2.678, -5.387], [0.01, 0.007, -5.369], [-1.536, 2.655, -5.295], [-4.619, 4.441, -4.72], [0.007, 1.776, -4.712], [-1.532, 4.444, -4.712], [-3.091, 1.777, -4.718], [-4.615, 4.441, -2.831], [0.0, 1.776, -2.831], [-1.538, 4.441, -2.831], [-3.077, 1.776, -2.831], [0.0, 3.553, -2.204], [-1.538, 0.888, -2.204], [-3.077, 3.553, -2.204], [-4.615, 0.888, -2.204], [0.0, 3.553, -0.317], [-1.538, 0.888, -0.317], [-3.077, 3.553, -0.317], [-4.615, 0.888, -0.317], [-3.077, 5.329, 0.314], [-4.615, 2.664, 0.314], [0.0, 0.0, 0.314], [-1.538, 2.664, 0.314], [-3.077, 5.329, 2.206], [-4.615, 2.664, 2.206], [0.0, 0.0, 2.206], [-1.538, 2.664, 2.206], [0.0, 3.553, 2.831], [-1.538, 0.888, 2.831], [-3.077, 3.553, 2.831], [-4.615, 0.888, 2.831], [-0.0, 3.552, 4.719], [-1.536, 0.891, 4.718], [-3.079, 3.555, 4.718], [-4.615, 0.887, 4.719], [-4.619, 4.44, 5.352], [0.004, 1.776, 5.353], [-1.538, 4.443, 5.344], [-3.077, 1.778, 5.344], [-1.542, 4.444, 7.226], [-3.074, 1.779, 7.225], [-4.623, 4.439, 7.247], [-6.146, 1.776, 7.247], [-1.54, 2.67, 7.859], [-3.076, 0.006, 7.86], [-0.017, 5.326, 7.88], [-4.598, 2.661, 7.88], [-1.529, 2.668, 9.73], [-3.088, 0.004, 9.731], [-0.044, 5.324, 9.797], [-4.574, 2.66, 9.798], [-6.145, 1.795, 10.347], [-4.625, 4.459, 10.348], [-1.601, 4.418, 10.469], [-3.014, 1.754, 10.473], [-4.294, 4.818, 12.673], [-0.315, 2.166, 12.672], [-1.933, 4.047, 12.804], [-2.675, 1.379, 12.809], [-5.638, 3.817, 14.491], [-5.109, 1.155, 14.471], [-1.232, 0.252, 14.557], [-3.363, 2.918, 14.564], [-2.582, 1.243, 16.343], [-2.004, 3.909, 16.324], [-0.205, 2.197, 16.379], [-4.38, 4.906, 16.381], [-1.332, 0.24, 18.252], [-5.117, 1.199, 18.296], [-3.316, 2.866, 18.197], [-5.678, 3.873, 18.201], [-2.594, 1.193, 20.223], [-2.091, 3.897, 20.026], [-0.272, 2.299, 20.096], [-4.432, 4.817, 20.125], [-1.38, 0.187, 22.108], [-5.138, 1.175, 21.896], [-3.327, 2.828, 21.921], [-5.694, 3.857, 22.091]]}, "structure_relaxed_in_r2scan": {"lattice_angstrom": [[0.0, 5.329, 0.0], [-6.153, 0.0, 0.0], [0.15, -1.288, 37.737]], "species": ["Ge", "Ge", "Ir", "Ir", "Ge", "Ge", "Ir", "Ir", "Ir", "Si", "Si", "Si", "Si", "C", "C", "C", "C", "Si", "Si", "Si", "Si", "C", "C", "C", "C", "Si", "Si", "Si", "Si", "C", "C", "C", "C", "Si", "Si", "Si", "Si", "C", "C", "C", "C", "Si", "Si", "Si", "Si", "C", "C", "C", "C", "Si", "Si", "Si", "Si", "C", "C", "C", "C", "Si", "Si", "Si", "Si", "C", "C", "C", "C", "Si", "Si", "Si", "Si", "C", "C", "C", "C", "Si", "Si", "Si", "Si", "Ge", "Ge", "Ir", "Ir", "Ir", "Ir", "Ge", "Ge", "Ir", "Ir", "Ge", "Ge", "Ge", "Ir", "Ge", "Ir", "Ir", "Ir", "Ge", "Ge", "Ge", "Ir", "Ge", "Ir"], "cartesian_positions_angstrom": [[-4.322, 1.126, -14.053], [-0.269, 3.498, -13.939], [-2.333, 4.974, -13.893], [-2.171, 2.225, -13.2], [-0.32, 0.653, -12.616], [-3.723, 3.847, -12.247], [-6.059, 3.801, -11.289], [-4.541, 1.544, -11.158], [-2.214, 0.259, -11.026], [-0.329, 1.814, -9.875], [-4.497, 4.834, -9.894], [-2.888, 2.002, -9.611], [-1.629, 3.985, -9.592], [-4.582, 4.484, -7.985], [-0.056, 1.78, -7.936], [-3.076, 1.766, -7.783], [-1.521, 4.4, -7.788], [-4.642, 2.677, -7.314], [-6.142, 0.009, -7.281], [-3.065, 5.322, -7.224], [-1.542, 2.646, -7.148], [-3.078, 5.321, -5.338], [-4.63, 2.68, -5.386], [0.013, 0.008, -5.37], [-1.534, 2.656, -5.294], [-4.617, 4.44, -4.722], [0.008, 1.776, -4.714], [-1.531, 4.445, -4.715], [-3.09, 1.776, -4.72], [-4.615, 4.441, -2.831], [0.0, 1.776, -2.831], [-1.538, 4.441, -2.831], [-3.077, 1.776, -2.831], [0.0, 3.553, -2.204], [-1.538, 0.888, -2.204], [-3.077, 3.553, -2.204], [-4.615, 0.888, -2.204], [0.0, 3.553, -0.317], [-1.538, 0.888, -0.317], [-3.077, 3.553, -0.317], [-4.615, 0.888, -0.317], [-3.077, 5.329, 0.314], [-4.615, 2.664, 0.314], [0.0, 0.0, 0.314], [-1.538, 2.664, 0.314], [-3.077, 5.329, 2.206], [-4.615, 2.664, 2.206], [0.0, 0.0, 2.206], [-1.538, 2.664, 2.206], [0.0, 3.553, 2.831], [-1.538, 0.888, 2.831], [-3.077, 3.553, 2.831], [-4.615, 0.888, 2.831], [-0.002, 3.551, 4.718], [-1.537, 0.89, 4.716], [-3.08, 3.555, 4.716], [-4.616, 0.886, 4.717], [-4.621, 4.44, 5.353], [0.003, 1.776, 5.352], [-1.54, 4.443, 5.343], [-3.078, 1.779, 5.342], [-1.545, 4.444, 7.223], [-3.076, 1.779, 7.222], [-4.626, 4.44, 7.247], [-6.148, 1.776, 7.246], [-1.543, 2.672, 7.86], [-3.079, 0.008, 7.86], [-0.022, 5.327, 7.882], [-4.6, 2.661, 7.881], [-1.535, 2.675, 9.731], [-3.089, 0.012, 9.731], [-0.046, 5.331, 9.803], [-4.578, 2.666, 9.801], [-6.15, 1.803, 10.344], [-4.628, 4.468, 10.341], [-1.607, 4.423, 10.465], [-3.019, 1.76, 10.464], [-4.289, 4.789, 12.663], [-0.326, 2.148, 12.669], [-1.912, 4.063, 12.824], [-2.708, 1.393, 12.822], [-5.644, 3.794, 14.474], [-5.099, 1.135, 14.454], [-1.229, 0.244, 14.598], [-3.358, 2.908, 14.616], [-2.564, 1.227, 16.366], [-1.987, 3.891, 16.342], [-0.186, 2.207, 16.409], [-4.37, 4.918, 16.389], [-1.297, 0.228, 18.232], [-5.086, 1.207, 18.323], [-3.304, 2.883, 18.203], [-5.661, 3.879, 18.206], [-2.58, 1.204, 20.178], [-2.061, 3.909, 20.02], [-0.279, 2.29, 20.08], [-4.416, 4.836, 20.122], [-1.394, 0.206, 22.095], [-5.132, 1.208, 21.887], [-3.313, 2.848, 21.89], [-5.719, 3.878, 22.03]]}}], "notes_on_the_results": {"notes": ["the search could add or remove atoms at the chemical potentials given, as if from a reservoir, and the interface energy includes what that gained; had the two crystals been their only source, with pure elements left over, the same cells would give 1.55 J/m², or less if those elements reacted in turn"]}, "run_times": ["structure search with the learned potential PET-MAD, 2 runs (101 to 222 atoms): 627 to 1,154 s each on 16 vCPUs (AMD EPYC).", "r²SCAN relaxation in our DFT code, 2 runs (101 to 222 atoms): 126 to 730 s each on 16 vCPUs (Intel Xeon).", "r²SCAN single point in our DFT code (222 atoms): 1,548 s on 16 vCPUs (AMD EPYC).", "r²SCAN single point in our DFT code (101 atoms): 107 s on 16 vCPUs (AMD EPYC)."]}